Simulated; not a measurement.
{"series": "Competing phases: rutile TiO₂ with n times 1 Be for Ti and 1 W for Ti, in the lowest arrangement found, stress-free", "what_changes": "the share", "about": "These values are gathered from the members' own records, and the series may have further members that aren't given here. A pair of members is compared in the methods that have both. The methods disagree on it if two put it in opposite orders, each by more than any stated margin, and it's otherwise too close to tell if one is within that margin. Signs are counted likewise. A percentage is null where the mean size is within the margin. Agreement between methods doesn't show that they're right.", "quantities": [{"quantity": "the anatase phase's energy over the rutile one's, in meV per formula unit", "methods_and_checks": [{"for": ["n = 0"], "about": "DFT in VASP at 0 K, in small ordered cells, from structures that the learned potential PET-MAD proposed. Each functional has its own relaxations, but for HSE06, which is on the r²SCAN+rVV10 structures. Of the checks against measurements that bear on such cells, r²SCAN+rVV10 passed none and missed 1, as the members' records say. Every method here puts undoped anatase, brookite and α-PbO₂-type TiO₂ below rutile, though all three are measured to lie above it."}, {"for": ["n = 1 in 16 formula units, Ti₁₄BeWO₃₂", "n = 1 in 8 formula units, Ti₆BeWO₁₆"], "about": "DFT in VASP at 0 K, in small ordered cells, from structures that the learned potential PET-MAD proposed. Each functional has its own relaxations, but for HSE06, which is on the r²SCAN+rVV10 structures. Of the checks against measurements that bear on such cells, r²SCAN+rVV10 passed none and missed 1, as the members' records say. A doped cell is one arrangement in one shape of cell, either of which can decide the sign of a change. Every method here puts undoped anatase, brookite and α-PbO₂-type TiO₂ below rutile, though all three are measured to lie above it."}], "members": [{"member": "n = 0", "r²SCAN+rVV10": -4.3, "PBEsol": -62.8, "LDA": -34.6, "HSE06": -91.3}, {"member": "n = 1 in 16 formula units, Ti₁₄BeWO₃₂", "note": "The rutile cell is partly rebuilt, since its framework has 1 bond that the ideal phase lacks. ", "r²SCAN+rVV10": 29.5, "PBEsol": -19.5, "LDA": 6.0, "HSE06": -49.7}, {"member": "n = 1 in 8 formula units, Ti₆BeWO₁₆", "note": "The rutile cell is partly rebuilt, since its framework has 1 bond that the ideal phase lacks.", "r²SCAN+rVV10": 29.8, "PBEsol": -10.6, "LDA": 11.9, "HSE06": -43.7}], "agreement": {"margin": 1.5, "all methods": {"on_each_member's_sign": {"agree": 1, "disagree": 2}, "on_each_pair's_order": {"agree": 2, "disagree": 0, "too_close_to_tell": 1}}, "PBEsol against r²SCAN+rVV10": {"on_each_member's_sign": {"agree": 1, "disagree": 2}, "on_each_pair's_order": {"agree": 2, "disagree": 0, "too_close_to_tell": 1}, "mean_difference": -49.3, "mean_absolute_difference_as_percent_of_the_mean_size": 232.5, "mean_absolute_difference_in_changes_between_members_as_percent_of_their_mean_size": 53.1}, "LDA against r²SCAN+rVV10": {"on_each_member's_sign": {"agree": 3, "disagree": 0}, "on_each_pair's_order": {"agree": 2, "disagree": 0, "too_close_to_tell": 1}, "mean_difference": -23.9, "mean_absolute_difference_as_percent_of_the_mean_size": 112.7, "mean_absolute_difference_in_changes_between_members_as_percent_of_their_mean_size": 36.4}, "HSE06 against r²SCAN+rVV10": {"on_each_member's_sign": {"agree": 1, "disagree": 2}, "on_each_pair's_order": {"agree": 2, "disagree": 0, "too_close_to_tell": 1}, "mean_difference": -79.9, "mean_absolute_difference_as_percent_of_the_mean_size": 376.9, "mean_absolute_difference_in_changes_between_members_as_percent_of_their_mean_size": 39.6}}}, {"quantity": "the α-PbO₂-type phase's energy over the rutile one's, in meV per formula unit", "methods_and_checks": [{"for": ["n = 0"], "about": "DFT in VASP at 0 K, in small ordered cells, from structures that the learned potential PET-MAD proposed. Each functional has its own relaxations, but for HSE06, which is on the r²SCAN+rVV10 structures. Of the checks against measurements that bear on such cells, r²SCAN+rVV10 passed none and missed 1, as the members' records say. Every method here puts undoped anatase, brookite and α-PbO₂-type TiO₂ below rutile, though all three are measured to lie above it."}, {"for": ["n = 1 in 16 formula units, Ti₁₄BeWO₃₂", "n = 1 in 8 formula units, Ti₆BeWO₁₆"], "about": "DFT in VASP at 0 K, in small ordered cells, from structures that the learned potential PET-MAD proposed. Each functional has its own relaxations, but for HSE06, which is on the r²SCAN+rVV10 structures. Of the checks against measurements that bear on such cells, r²SCAN+rVV10 passed none and missed 1, as the members' records say. A doped cell is one arrangement in one shape of cell, either of which can decide the sign of a change. Every method here puts undoped anatase, brookite and α-PbO₂-type TiO₂ below rutile, though all three are measured to lie above it."}], "members": [{"member": "n = 0", "r²SCAN+rVV10": -26.6, "PBEsol": -22.4, "LDA": -28.5, "HSE06": -6.2}, {"member": "n = 1 in 16 formula units, Ti₁₄BeWO₃₂", "note": "The rutile cell is partly rebuilt, since its framework has 1 bond that the ideal phase lacks. The α-PbO₂-type cell is partly rebuilt, since its framework has 1 bond that the ideal phase lacks.", "r²SCAN+rVV10": -8.9, "PBEsol": -2.5, "LDA": -12.5, "HSE06": 13.9}, {"member": "n = 1 in 8 formula units, Ti₆BeWO₁₆", "note": "The rutile cell is partly rebuilt, since its framework has 1 bond that the ideal phase lacks. The α-PbO₂-type cell is partly rebuilt, since its framework has 1 bond that the ideal phase lacks.", "r²SCAN+rVV10": -23.9, "PBEsol": -17.6, "LDA": -33.6, "HSE06": 2.7}], "agreement": {"margin": 1.5, "all methods": {"on_each_member's_sign": {"agree": 1, "disagree": 2}, "on_each_pair's_order": {"agree": 2, "disagree": 1}}, "PBEsol against r²SCAN+rVV10": {"on_each_member's_sign": {"agree": 3, "disagree": 0}, "on_each_pair's_order": {"agree": 3, "disagree": 0}, "mean_difference": 5.63, "mean_absolute_difference_as_percent_of_the_mean_size": 28.5, "mean_absolute_difference_in_changes_between_members_as_percent_of_their_mean_size": 12.4}, "LDA against r²SCAN+rVV10": {"on_each_member's_sign": {"agree": 3, "disagree": 0}, "on_each_pair's_order": {"agree": 2, "disagree": 1}, "mean_difference": -5.07, "mean_absolute_difference_as_percent_of_the_mean_size": 25.6, "mean_absolute_difference_in_changes_between_members_as_percent_of_their_mean_size": 44.1}, "HSE06 against r²SCAN+rVV10": {"on_each_member's_sign": {"agree": 1, "disagree": 2}, "on_each_pair's_order": {"agree": 3, "disagree": 0}, "mean_difference": 23.3, "mean_absolute_difference_as_percent_of_the_mean_size": 117.5, "mean_absolute_difference_in_changes_between_members_as_percent_of_their_mean_size": 35.0}}}]}